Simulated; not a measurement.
{"series": "F as an interstitial at the interfaces of WSi2 (C11b)", "what_changes": "the other material or the faces that meet", "about": "These values are gathered from the members' own records, and the series may have further members that aren't given here. A pair of members is compared in the methods that have both. The methods disagree on it if two put it in opposite orders, each by more than any stated margin, and it's otherwise too close to tell if one is within that margin. Signs are counted likewise. A percentage is null where the mean size is within the margin. Agreement between methods doesn't show that they're right.", "quantities": [{"quantity": "segregation energy, in eV: the guest's lowest form at the interface less its lowest in the bulk, so negative where it's bound", "methods_and_checks": ["r²SCAN relaxations, from a learned potential's search, with the other methods as single points on those structures, scaled to their own lattices. They're at 0 K, with one guest in a small periodic cell. A guest is kept to its named sort of site, in the bulk too, though it may prefer another. In our tests on 6 cases at interfaces, twice the area moved the lowest segregation energy by 0.04 eV on average (8% of the mean size, and at most 0.11 eV), and the change in the work of separation by 0.07 eV on average (8% of the mean size, and at most 0.18 eV). Harder searches on other potentials found a form over 0.05 eV lower, in the bulk or at the interface, in none of 20 random cases, and on the faces in 4 of 20. None of those tests had a compound wire or SiO2. An added guest in a conducting compound has many forms. The perfect crystal's energy, from which a segregation energy counts, is corrected to a cell of 432 sites, by a method's own change there, or else by that of r²SCAN (or RPBE, for RPBE+D4). In MoSi2 and WSi2 a defect's energy can converge slowly with the cell's size. So a weak binding's sign may differ at a lower coverage. Too few measurements could be compared to pass or fail our segregation energies at interfaces. Against the only one, a loosely measured enthalpy at Al's interface with Al₂O₃, r²SCAN bound the guest too weakly, by 57% of the measured size."], "members": [{"member": "coincidence interface of tetragonal WSi2(110) with N-terminated TiN(111)", "r²SCAN": -5.87, "PBEsol": -5.79, "RPBE": -5.58}, {"member": "coincidence interface of tetragonal WSi2(110) with Si-terminated 3C-SiC(111)", "r²SCAN": -4.86, "PBEsol": -4.58, "RPBE": -4.41}, {"member": "coincidence interface of tetragonal WSi2(110) with Ti-terminated TiN(111)", "r²SCAN": -4.47, "PBEsol": -4.33, "RPBE": -4.1}, {"member": "coincidence interface of tetragonal WSi2(110) with Ta-terminated WC-type TaN(0001)", "r²SCAN": -4.42, "PBEsol": -4.22, "RPBE": -4.09}], "agreement": {"margin": 0.05, "all methods": {"on_each_member's_sign": {"agree": 4, "disagree": 0}, "on_each_pair's_order": {"agree": 5, "disagree": 0, "too_close_to_tell": 1}}, "PBEsol against r²SCAN": {"on_each_member's_sign": {"agree": 4, "disagree": 0}, "on_each_pair's_order": {"agree": 5, "disagree": 0, "too_close_to_tell": 1}, "mean_difference": 0.175, "mean_absolute_difference_as_percent_of_the_mean_size": 3.6, "mean_absolute_difference_in_changes_between_members_as_percent_of_their_mean_size": 13.9}, "RPBE against r²SCAN": {"on_each_member's_sign": {"agree": 4, "disagree": 0}, "on_each_pair's_order": {"agree": 5, "disagree": 0, "too_close_to_tell": 1}, "mean_difference": 0.36, "mean_absolute_difference_as_percent_of_the_mean_size": 7.3, "mean_absolute_difference_in_changes_between_members_as_percent_of_their_mean_size": 11.0}}}, {"quantity": "change in the ideal work of separation, in eV for each guest, when the interface is parted into two free faces, with the guest on the face of the wire", "methods_and_checks": ["r²SCAN relaxations, from a learned potential's search, with the other methods as single points on those structures, scaled to their own lattices. They're at 0 K, with one guest in a small periodic cell. A guest is kept to its named sort of site, in the bulk too, though it may prefer another. In our tests on 6 cases at interfaces, twice the area moved the lowest segregation energy by 0.04 eV on average (8% of the mean size, and at most 0.11 eV), and the change in the work of separation by 0.07 eV on average (8% of the mean size, and at most 0.18 eV). Harder searches on other potentials found a form over 0.05 eV lower, in the bulk or at the interface, in none of 20 random cases, and on the faces in 4 of 20. None of those tests had a compound wire or SiO2. An added guest in a conducting compound has many forms. This sort missed its lab check, of the sign of a guest's effect on adhesion. With the guest in the lowest form that counted on either face, r²SCAN (in some cases r²SCAN+rVV10) had the right sign in 12 of 13 cases where it lowers a measured adhesion, and in 6 of 11 where it raises one (3 of 11 before we found values on oxides' faces unsound, and stopped counting them). With the guest kept on the wire's face those were 9 of 13 and 9 of 11. Most of the measurements are loose, and a bare face can be far more reactive than a real one."], "members": [{"member": "coincidence interface of tetragonal WSi2(110) with N-terminated TiN(111)", "note": "A form that counts on the faces moves three or more of the host's atoms by over 0.6 Å in this narrow cell, so its energy may depend on the coverage. So its faces are metastable, and the value of a guest that disturbs them is unsure by up to about 0.8 eV.", "r²SCAN": -1.78, "PBEsol": -1.77, "RPBE": -1.93}, {"member": "coincidence interface of tetragonal WSi2(110) with Si-terminated 3C-SiC(111)", "note": "In r²SCAN, PBEsol and RPBE, on the faces, the cell without the guest is magnetic, and the guest can change its moments. ", "r²SCAN": -2.1, "PBEsol": -2.29, "RPBE": -2.53}, {"member": "coincidence interface of tetragonal WSi2(110) with Ti-terminated TiN(111)", "note": "In r²SCAN, PBEsol and RPBE, on the faces, the cell without the guest is magnetic, and the guest can change its moments. The clean WSi2 parts more easily within itself, so this isn't where the joint would break, and its own atoms may also gain by staying on the other face.", "r²SCAN": -2.5, "PBEsol": -2.57, "RPBE": -2.87}, {"member": "coincidence interface of tetragonal WSi2(110) with Ta-terminated WC-type TaN(0001)", "note": "In r²SCAN, on the faces, the cell without the guest is magnetic, which may be an artefact. The clean WSi2 parts more easily within itself, so this isn't where the joint would break, and its own atoms may also gain by staying on the other face.", "r²SCAN": -2.54, "PBEsol": -2.66, "RPBE": -2.86}], "agreement": {"margin": 0.05, "all methods": {"on_each_member's_sign": {"agree": 4, "disagree": 0}, "on_each_pair's_order": {"agree": 5, "disagree": 0, "too_close_to_tell": 1}}, "PBEsol against r²SCAN": {"on_each_member's_sign": {"agree": 4, "disagree": 0}, "on_each_pair's_order": {"agree": 5, "disagree": 0, "too_close_to_tell": 1}, "mean_difference": -0.0925, "mean_absolute_difference_as_percent_of_the_mean_size": 4.4, "mean_absolute_difference_in_changes_between_members_as_percent_of_their_mean_size": 24.3}, "RPBE against r²SCAN": {"on_each_member's_sign": {"agree": 4, "disagree": 0}, "on_each_pair's_order": {"agree": 5, "disagree": 0, "too_close_to_tell": 1}, "mean_difference": -0.317, "mean_absolute_difference_as_percent_of_the_mean_size": 14.2, "mean_absolute_difference_in_changes_between_members_as_percent_of_their_mean_size": 33.2}}}, {"quantity": "change in the ideal work of separation, in eV for each guest, when the interface is parted into two free faces, with the guest on the face of the other material", "methods_and_checks": ["r²SCAN relaxations, from a learned potential's search, with the other methods as single points on those structures, scaled to their own lattices. They're at 0 K, with one guest in a small periodic cell. A guest is kept to its named sort of site, in the bulk too, though it may prefer another. In our tests on 6 cases at interfaces, twice the area moved the lowest segregation energy by 0.04 eV on average (8% of the mean size, and at most 0.11 eV), and the change in the work of separation by 0.07 eV on average (8% of the mean size, and at most 0.18 eV). Harder searches on other potentials found a form over 0.05 eV lower, in the bulk or at the interface, in none of 20 random cases, and on the faces in 4 of 20. None of those tests had a compound wire or SiO2. An added guest in a conducting compound has many forms. This sort missed its lab check, of the sign of a guest's effect on adhesion. With the guest in the lowest form that counted on either face, r²SCAN (in some cases r²SCAN+rVV10) had the right sign in 12 of 13 cases where it lowers a measured adhesion, and in 6 of 11 where it raises one (3 of 11 before we found values on oxides' faces unsound, and stopped counting them). With the guest kept on the wire's face those were 9 of 13 and 9 of 11. Most of the measurements are loose, and a bare face can be far more reactive than a real one."], "members": [{"member": "coincidence interface of tetragonal WSi2(110) with N-terminated TiN(111)", "note": "A form that counts on the faces moves three or more of the host's atoms by over 0.6 Å in this narrow cell, so its energy may depend on the coverage. So its faces are metastable, and the value of a guest that disturbs them is unsure by up to about 0.8 eV.", "r²SCAN": -0.84, "PBEsol": -0.4, "RPBE": -1.25}, {"member": "coincidence interface of tetragonal WSi2(110) with Si-terminated 3C-SiC(111)", "note": "In r²SCAN, PBEsol and RPBE, on the faces, the cell without the guest is magnetic, and the guest can change its moments. ", "r²SCAN": -3.66, "PBEsol": -3.79, "RPBE": -3.98}, {"member": "coincidence interface of tetragonal WSi2(110) with Ti-terminated TiN(111)", "note": "In r²SCAN, PBEsol and RPBE, on the faces, the cell without the guest is magnetic, and the guest can change its moments. The clean WSi2 parts more easily within itself, so this isn't where the joint would break, and its own atoms may also gain by staying on the other face.", "r²SCAN": -3.89, "PBEsol": -3.87, "RPBE": -4.04}, {"member": "coincidence interface of tetragonal WSi2(110) with Ta-terminated WC-type TaN(0001)", "note": "In r²SCAN, on the faces, the cell without the guest is magnetic, which may be an artefact. The clean WSi2 parts more easily within itself, so this isn't where the joint would break, and its own atoms may also gain by staying on the other face.", "r²SCAN": -3.67, "PBEsol": -3.68, "RPBE": -3.7}], "agreement": {"margin": 0.05, "all methods": {"on_each_member's_sign": {"agree": 4, "disagree": 0}, "on_each_pair's_order": {"agree": 5, "disagree": 0, "too_close_to_tell": 1}}, "PBEsol against r²SCAN": {"on_each_member's_sign": {"agree": 4, "disagree": 0}, "on_each_pair's_order": {"agree": 5, "disagree": 0, "too_close_to_tell": 1}, "mean_difference": 0.08, "mean_absolute_difference_as_percent_of_the_mean_size": 5.0, "mean_absolute_difference_in_changes_between_members_as_percent_of_their_mean_size": 19.0}, "RPBE against r²SCAN": {"on_each_member's_sign": {"agree": 4, "disagree": 0}, "on_each_pair's_order": {"agree": 5, "disagree": 0, "too_close_to_tell": 1}, "mean_difference": -0.228, "mean_absolute_difference_as_percent_of_the_mean_size": 7.5, "mean_absolute_difference_in_changes_between_members_as_percent_of_their_mean_size": 14.3}}}]}